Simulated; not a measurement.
{"material": "A free film of rutile (P4₂/mnm) SnO2 with (001) faces, 10 layers of cations thick, at its crystal's own lattice, bare", "series": ["A free film of a compound in the phase rutile (P4₂/mnm) with (001) faces, 10 layers of cations thick, at its crystal's own lattice, bare. What changes is the compound.", "A free film of SnO2, about 1.5 nm thick, at its crystal's own lattice, bare. What changes is the phase and its face.", "A free film of rutile (P4₂/mnm) SnO2 with (001) faces, at its crystal's own lattice, bare. What changes is the thickness.", "A free film of rutile (P4₂/mnm) SnO2 with (001) faces, 10 layers of cations thick, at its crystal's own lattice, with both faces ended alike. What changes is the ending."], "method": "Plane-wave PAW DFT in VASP 6.6.1, with static nuclei and a 600 eV cutoff, on a neutral periodic film of Sn10O20 with 14 Å of vacuum and a dipole correction. It was cut from the crystal's r²SCAN+rVV10 structure (indexed on a cell of 4.748, 4.748 and 3.201 Å at 90.0°, 90.0° and 90.0°), with a face of 4.748 × 4.748 Å at 90.0°. Energies are on a 2×4 k-mesh that is shifted off Γ. Levels are on a 4×4 one with Γ, which can miss a band's edge, and so are HSE06's energies, as differences from r²SCAN+rVV10's. One-shot HSE06 is HSE06's energy and levels on r²SCAN+rVV10's orbitals, without self-consistency. There is no vibrational energy, substrate or electrode. The learned potential PET-MAD, with an electrostatic term of ours, relaxed 143 arrangements of a face on 1 cut between the layers of cations, with the inside held, and then 10 whole films. With its steps, r²SCAN+rVV10 relaxed 1 structure. No larger cell was searched, and no other phase unless the film fell into it. Every atom was free, with no symmetry. The other functionals' values are single points on that structure and on its crystal's. By our own marks, a film keeps its phase if at most a twentieth of its middle layers' bonds break, as few are new, and as vectors they lie within 0.35 Å of the crystal's on average. A bond that moves by over 1.2 Å counts as broken.", "known_errors": ["r²SCAN+rVV10's bare surface energies, as means over Wulff shapes, against 17 measured on oxides, nearly all by calorimetry on powders: 28% off on average (our mark is 25%), and 7 are too large in size; the changes between them are 79% off (mark 50%), and 37 of 49 go the right way. This missed our marks. The measurements disagree too: monoclinic ZrO2 has 3.45 J/m² by its heat of solution (Radha et al., 2009), and 1.93 by that of adsorbing water (Drazin and Castro, 2015).", "r²SCAN+rVV10's shifts of the outer atoms, against 18 from diffraction on TiO2, Al2O3, MgO and ZnO: 64% off on average (our mark is 40%), and 12 are too large in size; 16 of 18 have the right sign. This missed our marks.", "The crystals' ionisation energies in HSE06, one-shot or self-consistent, against 9 from photoemission on oxides and GaN: 7% off on average (our mark is 10%), and 3 are too large in size; the changes between them are 71% off (mark 50%), and 24 of 27 go the right way. This missed our marks.", "A search with twice the effort, from another seed, found a lower form, by over 0.02 J/m², in 0 of 40 bare films that keep their phase. The largest gain was 0.00 J/m², or 0% of their mean surface energy.", "The records give the forms so found, but a film with no such start may have missed as much.", "In PBEsol, Quantum ESPRESSO's energies for each area differ from VASP's by 1.1% on average, in 82 of our bare films.", "On average over the 16 of our bare SnO2 films that had both, one-shot HSE06 differs from self-consistent HSE06 by 1.1% in the energy for each area, +0.05 eV (+0.6%) in the ionisation energy and +0.01 eV (+0.5%) in the gap."], "thickness_at_the_crystal's_density_nm": 1.6, "r²SCAN+rVV10_phase": "Of the 36 bonds that its middle has as cut, it has broken 0, and it has made 0 new. As vectors they lie 0.05 Å from the crystal's. The coordination there is 6.0. So it keeps its phase.", "energies": {"about": "The film's energy over that of its crystal, for the area of its two faces, so it's their mean.", "surface_energy_J_per_m2": {"r²SCAN+rVV10": 2.346, "r²SCAN": 2.138, "PBEsol": 1.981, "LDA": 2.235, "one-shot HSE06": 2.049, "spread_as_percent_of_the_main_value": 16}, "the_compound's_usual_phase": "rutile (P4₂/mnm)", "the_film's_energy_over_that_phase's_crystal_meV_per_cation": {"r²SCAN+rVV10": 660.1, "r²SCAN": 601.7, "PBEsol": 557.4, "LDA": 628.9, "one-shot HSE06": 576.5}}, "r²SCAN+rVV10_stress": {"about": "The film's stress beyond its crystal's, as the mean of its two faces. It's positive where a face would shrink, and x is along the cell's first axis.", "surface_stress_N_per_m": {"xx": 2.7, "yy": 2.7, "xy": 0.0}}, "levels_eV": {"the_top's_vacuum_over_the_bottom's": {"r²SCAN+rVV10": 0.0, "r²SCAN": 0.0, "PBEsol": 0.0, "LDA": 0.0}, "about_the_edges": "Against the vacuum beside each face. The film's own edges are its last filled and first empty levels, wherever in the film they lie. The crystal's edges are those of the bulk, placed by the mean potential at the middle layers' cations, so they leave out surface states and confinement.", "the_film's_own_edges": {"r²SCAN+rVV10": {"top": {"ionisation_energy": 6.66, "electron_affinity": 5.48}, "bottom": {"ionisation_energy": 6.67, "electron_affinity": 5.48}, "gap": 1.19}, "one-shot HSE06": {"top": {"ionisation_energy": 7.55, "electron_affinity": 5.23}, "bottom": {"ionisation_energy": 7.55, "electron_affinity": 5.23}, "gap": 2.32}}, "the_crystal's_edges": {"r²SCAN+rVV10": {"top": {"ionisation_energy": 6.61, "electron_affinity": 4.83}, "bottom": {"ionisation_energy": 6.61, "electron_affinity": 4.84}, "gap": 1.78}, "one-shot HSE06": {"top": {"ionisation_energy": 7.48, "electron_affinity": 4.62}, "bottom": {"ionisation_energy": 7.49, "electron_affinity": 4.62}, "gap": 2.87}}}, "r²SCAN+rVV10_structure": {"about": "Coordinations are Hoppe's effective ones, with their weighted bond lengths. An anion's charge is Bader's, with its hydrogens'. A face's anions are those down to 1.2 Å under its outer layer of cations.", "space_group_within_0.05_A": "P-42_1m", "its_cut_leaves_two_like_faces": true, "the_crystal": {"coordination": 6.0, "bond_A": 2.061, "bader_charge_e": 2.6, "anions": ["4 O on 3 cations at 2.06 Å, -1.30 e"]}, "layers_of_cations_from_the_top": {"coordination": [4.0, 5.9, 6.0, 6.0, 6.0, 6.0, 6.0, 6.0, 5.9, 4.0], "bond_A": [1.976, 2.087, 2.059, 2.065, 2.06, 2.06, 2.065, 2.059, 2.087, 1.976], "bader_charge_e": [2.35, 2.58, 2.6, 2.6, 2.6, 2.6, 2.6, 2.6, 2.58, 2.35]}, "spacings_between_them_A": [1.267, 1.812, 1.479, 1.687, 1.527, 1.687, 1.479, 1.812, 1.267], "their_changes_from_the_crystal's_percent": [-20.8, 13.2, -7.6, 5.4, -4.6, 5.4, -7.6, 13.2, -20.8], "each_face's_anions_and_any_foreign_ones_inside": {"top": ["2 O on 2 cations at 2.04 Å, -1.17 e"], "bottom": ["2 O on 2 cations at 2.04 Å, -1.17 e"]}, "cell_A": [[4.748, 0.0, 0.0], [0.0, 4.748, 0.0], [0.0, 0.0, 28.6]], "fractional_positions": {"O": "0.2124 0.7896 0.7555; 0.7881 0.2138 0.7555; 0.3004 0.3019 0.6933; 0.7003 0.7016 0.6933; 0.1946 0.8073 0.6415; 0.8060 0.1958 0.6415; 0.3053 0.3067 0.5829; 0.6951 0.6964 0.5828; 0.1943 0.8071 0.5288; 0.8058 0.1954 0.5288; 0.3056 0.3070 0.4712; 0.6940 0.6953 0.4711; 0.8049 0.1959 0.4172; 0.1947 0.8062 0.4172; 0.3051 0.3066 0.3585; 0.6936 0.6951 0.3585; 0.7996 0.2008 0.3067; 0.1994 0.8010 0.3067; 0.7114 0.7129 0.2445; 0.2871 0.2886 0.2445", "Sn": "0.5003 0.5018 0.7451; 0.0004 0.0017 0.7007; 0.5004 0.5016 0.6374; 0.0003 0.0015 0.5857; 0.5001 0.5013 0.5267; 0.9998 0.0010 0.4733; 0.4995 0.5008 0.4143; 0.9994 0.0007 0.3626; 0.4992 0.5006 0.2993; 0.9993 0.0007 0.2550"}}, "run_times": ["a crystal's r²SCAN+rVV10 relaxation in VASP, with steps from PET-MAD (6 atoms): 398 s on 16 vCPUs (AMD EPYC).", "a search of the faces with the learned potential PET-MAD, 2 runs (30 atoms): 68 to 255 s each on 16 vCPUs (Intel Xeon).", "a film's r²SCAN+rVV10 relaxation in VASP, with steps from PET-MAD (30 atoms): 1,880 s on 16 vCPUs (AMD EPYC).", "a film's single points in VASP, in r²SCAN+rVV10, r²SCAN, PBEsol and the LDA, with Bader's charges by critic2 (30 atoms): 736 s on 16 vCPUs (AMD EPYC).", "a film's one-shot HSE06 single point in VASP, after one in r²SCAN+rVV10 (30 atoms): 996 s on 16 vCPUs (AMD EPYC).", "a crystal's single points in VASP, in r²SCAN+rVV10, r²SCAN, PBEsol and the LDA, with Bader's charges by critic2 (6 atoms): 355 s on 8 vCPUs (AMD EPYC).", "a crystal's one-shot HSE06 single point in VASP, after one in r²SCAN+rVV10 (6 atoms): 417 s on 8 vCPUs (AMD EPYC).", "a crystal's single points in VASP, in r²SCAN+rVV10, r²SCAN, PBEsol and the LDA, with Bader's charges by critic2 (6 atoms): 265 s on 16 vCPUs (Intel Xeon).", "a crystal's one-shot HSE06 single point in VASP, after one in r²SCAN+rVV10 (6 atoms): 343 s on 16 vCPUs (AMD EPYC)."]}